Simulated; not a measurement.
{"formula": "CuInHfS4", "space_group": "Imma", "property": "point defect", "of": {"defect": "S vacancy", "site": ["S", "8i", 0.2469, 0.25, 0.0085]}, "method": {"name": "DD-RSH-CAM supercell at one k-point, with the atoms held where r²SCAN left them after a search in PBEsol, and corrected for its size", "program": "VASP 6.6.1, with our DFT code for the band gap and the permittivities, and pydefect 0.10.1 for the correction", "known_error": "Seven anion vacancies' levels were 0.2 eV from measured ones on average."}, "notes": ["Charges from +2 to 0 were calculated, in a supercell of 56 atoms whose images lie 10.4 Å apart. There, at one mean-value k-point, away from Γ, VASP relaxed eight defect structures with PBEsol, and then, with r²SCAN, the best at each charge that the defect held. A relaxation stops, often at its first step in the second functional, once it is predicted to gain under 4 meV more in the first or 8 meV in the second, and that gain is counted. One that runs out of steps may have up to 50 meV left. The size correction (after Kumagai and Oba) uses a static permittivity of 16 to 31 by axis, from our DFT code's perturbation theory with r²SCAN. That functional gives this crystal a direct gap of only 0.54 eV, so the permittivity is a rough one, from a coarse k-mesh that avoids the points of high symmetry. Of two sites it is on the one that is lowest at a charge of +2, by 0.24 eV in PBEsol. Its other charges were started only there, and on another site its levels may differ.", "Only the nearest neighbours are listed, so longer bonds may be left out.", "The remaining notes are on the crystal's structure and ground state.", "r²SCAN puts Cu's and Ag's filled d levels too high, so such a compound's gap is typically 0.6 to 1.1 eV too narrow, and can close."], "caution": "Some of these results are doubtful; see the notes after them.", "values": {"host_band_gap_eV": 1.65, "stable_charges": [2, 0], "further_charges_may_be_stable": true, "transition_levels": [{"charges": "+2/0", "above_valence_band_eV": 1.41, "below_conduction_band_eV": 0.24}]}, "structure": {"cell": {"a": 7.321, "b": 7.398, "c": 10.643}, "sites": [["Cu", "4e", 0, 0.25, 0.6203], ["In", "4a", 0, 0, 0], ["Hf", "4c", 0.25, 0.25, 0.25], ["S", "8h", 0, 0.0093, 0.2546], ["S", "8i", 0.2469, 0.25, 0.0085]], "relaxed_in": "r²SCAN", "starting_structure": "a calculated one from the Alexandria database"}, "ground_state": {"method": "r²SCAN", "program": "our DFT code", "energy_above_hull_meV_per_atom": 26, "magnetic_order": "none"}, "notes_on_the_results": {"notes": ["Those differ slightly, which adds to the error of any difference between the runs, and can by itself fail a check.", "VASP then ran DD-RSH-CAM on two of the defect's structures and on the perfect cell, with the atoms held. Those are the states that were stable in r²SCAN or might become so, and the hybrid hasn't tested any other charge. The valence-band top is the perfect cell's highest level, moved by r²SCAN's step from its k-point to the true top, and the gap of 1.7 eV is DD-RSH-CAM's by our DFT code. These values leave out spin–orbit coupling, which hardly changes the ground state's gap. DD-RSH-CAM's share of exact exchange falls from 100% at short range to 11% at long range, which is the inverse of the crystal's electronic permittivity, and is half way between at 0.4 Å. Where a band edge is made of d levels whose shell isn't full, DD-RSH-CAM's gap can be far too wide: by 1 to 3 eV in the monoxides from MnO to NiO (Liu et al., 2020, J. Phys.: Condens. Matter 32, 015502). In our tests it is 0.7 eV too wide in TiO₂, whose shell is empty, and in LiCoO₂, whose cobalt has no moment, it is 6.5 eV where HSE06 gives 4.2. In our tests DD-RSH-CAM gives Cu₂O its measured gap, but makes those of CuCl, CuBr and CuI 0.5 to 0.8 eV too wide.", "As the Fermi level rises through the gap, the defect's charge goes from +2 to 0. (+2/0) lies 1.41 eV above the valence-band top and 0.24 eV below the conduction-band bottom. It takes more than one electron at once (negative U), and there the charge +1 lies 0.20 eV higher by a hydrogen-like estimate. No negative state was found to be stable in the gap.", "Counting from the valence-band top, the study from r²SCAN's energies, in HSE06's gap of 1.3 eV, has (+2/0) at 1.10 eV. That puts (+2/0) 0.20 eV below HSE06's conduction-band bottom.", "At a charge of +2, its nearest Cu (at first 2.31 Å away) moves about 0.7 Å outwards, its nearest Hf (at first 2.57 Å away) moves about 0.4 Å outwards, and its 2 nearest In (at first 2.59 Å away) move about 0.25 Å outwards. At a charge of 0, one In atom nearby moves 1.2 Å towards the site, and then has 4 S at 2.66 to 3.10 Å and 1 In at 3.20 Å.", "No run was made at a negative charge, since the search stops where PBEsol shows no level of the defect's own for more electrons, so such a state isn't ruled out."]}, "run_times": {"this_property": ["Our DFT code, r²SCAN DFPT permittivity and Born charges with their ground state (14 atoms, 5×5×5 k-mesh, 7×7×7 k-mesh for the density and further k-points of its own for the field's response): 2.4 min on 16 vCPUs (Intel Xeon).", "Our DFT code, RPA@r²SCAN dielectric matrix at one q-point with its ground state (14 atoms, 4 k-points, 1,202 empty bands, 150 eV screening cutoff): 67 s on 16 vCPUs (Intel Xeon).", "Our DFT code, DD-RSH-CAM single point (14 atoms, 4×4×4 k-mesh): 2.6 min on 16 vCPUs (Intel Xeon).", "Our DFT code, r²SCAN single point (14 atoms, 45 k-points): 16 s on 4 vCPUs (Intel Xeon).", "Our DFT code, HSE06 single point (14 atoms, 4×4×4 k-mesh): 1.7 min on 16 vCPUs (Intel Xeon).", "Our DFT code, r²SCAN single point with band energies (14 atoms, 4×4×4 k-mesh, bands at 4 k-points): 14 s on 4 vCPUs (Intel Xeon).", "Our DFT code, r²SCAN DFPT permittivity and Born charges with their ground state (14 atoms, 3×3×3 k-mesh): 4.8 min on 16 vCPUs (Intel Xeon).", "Our DFT code, r²SCAN DFPT Γ-point phonons with their ground state (14 atoms, 3×3×3 k-mesh): 13 min on 16 vCPUs (Intel Xeon).", "pydefect, finite-size charge corrections, 7 runs: 2 to 3 s each on 4 vCPUs (AMD EPYC), summing to 16 s.", "Its runs, timed or not, include those on the perfect crystal, and the semilocal search for the defect's structures."]}}